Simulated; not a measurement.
{"formula": "Y3Mg3ZnAl2", "space_group": "P-62m", "property": "electric field gradients and quadrupole couplings", "method": {"name": "r²SCAN", "program": "dft", "known_error": "In our tests on 74 crystals, 83 quadrupole couplings of various elements lay typically 10% from the measured ones, and within 25% four times in five, though small ones can be far off."}, "notes": ["The gradients are for atoms at rest. Vzz is the tensor's principal value of largest size. A coupling is the size of eQVzz/h, for the isotope's tabulated quadrupole moment Q (Stone, IAEA, INDC(NDS)-0833, 2021)."], "caution": "Some of these results are doubtful; see the notes after them.", "structure": {"cell": {"a": 7.383, "c": 4.44}, "sites": [["Y", "3f", 0.42, 0, 0], ["Mg", "3g", 0.76, 0, 0.5], ["Zn", "1a", 0, 0, 0], ["Al", "2d", "1/3", "2/3", 0.5]], "relaxed_in": "r²SCAN", "starting_structure": "a calculated one from the Open Quantum Materials Database"}, "values": {"sites": {"Y": {"Vzz_1e21_V_per_m2": -5.63, "asymmetry": 0.86}, "Mg": {"Vzz_1e21_V_per_m2": 0.13, "asymmetry": 0.73, "isotope": "25Mg", "quadrupole_coupling_size_MHz": 0.623, "highest_NQR_line_MHz": 0.172}, "Zn": {"Vzz_1e21_V_per_m2": -0.94, "asymmetry": 0.0, "isotope": "67Zn", "quadrupole_coupling_size_MHz": 2.78, "highest_NQR_line_MHz": 0.834}, "Al": {"Vzz_1e21_V_per_m2": -1.36, "asymmetry": 0.0, "Vzz_axis": "along c", "isotope": "27Al", "quadrupole_coupling_size_MHz": 4.84, "highest_NQR_line_MHz": 1.45}}}, "ground_state": {"method": "r²SCAN", "program": "dft", "energy_above_hull_meV_per_atom": 0, "magnetic_order": "none"}, "notes_on_the_results": {"notes": ["By Löwdin's projections, Al's p orbital along the axis of Vzz holds 1.02 electrons, and the two across it 1.03 each on average. These counts move charge from anions to cations, so they compare only between sites with like neighbours, and to about 0.03 electron. In our tests an imbalance of under 0.2 electron followed the gradient poorly.", "At Y, Mg and Zn, a coarser mesh of k-points may change the gradient by up to a quarter, or by 0.04 × 10²¹ V/m² where it is small.", "Where the asymmetry is near 1, Vzz's sign and axis say little."]}, "run_times": {"this_property": ["r²SCAN single point with electric field gradients (9 atoms, 2,299 k-points): 14 s on 16 vCPUs (AMD EPYC).", "r²SCAN single point with electric field gradients (9 atoms, 1,134 k-points): 39 s on 4 vCPUs (AMD EPYC).", "r²SCAN single point (9 atoms, 539 k-points): 28 s on 4 vCPUs (AMD EPYC).", "Together these used 8.2 vCPU-minutes."]}}